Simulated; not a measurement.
{"formula": "Ag3CrO4Cl", "space_group": "P4/nmm", "property": "band gap", "method": {"name": "HSE06, without phonons or spin–orbit coupling, but for the values that name the coupling", "program": "dft", "known_error": "We have no test on chromates, and in our tests on 35 oxides of other early transition metals with wide gaps, HSE06 lay 1.0 eV above the measured edge of absorption on average."}, "notes": ["The chromate ion also absorbs light below this gap, by an excitation within the ion, so the gap is no edge of absorption."], "values": {"band_gap_eV": 2.28, "gap_type": "indirect", "valence_top_at": "Z", "conduction_bottom_at": "Γ", "least_direct_gap_eV": 2.6, "least_direct_gap_at": "Z", "band_gap_with_spin_orbit_eV": 2.26}, "structure": {"origin_choice": 2, "cell": {"a": 7.356, "c": 5.266}, "sites": [["Ag", "2c", 0.25, 0.25, 0.383], ["Ag", "4d", 0, 0, 0], ["Cr", "2b", 0.75, 0.25, 0.5], ["Cl", "2c", 0.25, 0.25, 0.8615], ["O", "8i", 0.25, 0.5691, 0.3123]], "relaxed_in": "r²SCAN", "starting_structure": "a measured one from the Crystallography Open Database"}, "ground_state": {"method": "r²SCAN", "program": "dft", "energy_above_hull_meV_per_atom": 4, "band_gap_eV": 1.33, "magnetic_order": "none"}, "notes_on_the_results": {"notes": ["The gap with spin–orbit coupling is HSE06's, less the 0.02 eV that the coupling takes from the gap in r²SCAN on this structure."]}, "run_times": {"this_property": ["HSE06 single point with band energies (18 atoms, 54 k-points, bands at 4 k-points): 46 s on 16 vCPUs (AMD EPYC).", "r²SCAN+SOC single point with band energies (18 atoms, 45 k-points, with a search for the band edges over many further k-points): 15 s on 16 vCPUs (AMD EPYC).", "Together these used 16 vCPU-minutes.", "Of these, the runs added for a study of the band edges with spin–orbit coupling (methods run: r²SCAN+SOC) used 4.0 vCPU-minutes.", "A calculation may also rest on runs that weren't added for it."]}}